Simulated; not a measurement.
{"material": "PdSn on Ge(110)", "family": "metallic compounds on silicon and germanium", "design": {"semiconductor": "Ge", "face": "(110)", "contact": "PdSn"}, "name": "PdSn on Ge(110)", "semiconductor": "Ge", "semiconductor_face": "(110)", "contact": "PdSn", "contact_structure": "relaxed from COD 9008938", "contact_space_group": "Pnma", "spin": "none, so any magnetic order is left out", "terminating_element": null, "segregated_element": null, "method": "Periodic cells of alternating semiconductor and contact, each with two interfaces and its own orientation of the contact, which takes the strain. The learned potential PET-MAD chose each cell's endings and arrangement. Our DFT code then relaxed all but the semiconductor's middle in r²SCAN (PAW, 480 eV). A barrier joins r²SCAN's Fermi level to the bulk's HSE06 band edges through the electrostatic potential in that middle, with spin–orbit coupling in the valence edge. It and the interface energy are means of the cell's two interfaces. The interface energy is against the bulk semiconductor and the strained contact, whose strain energy is the learned potential's, at the chemical potentials given, which are in the middle of any range that is left free, and against the pure element for any added atoms. That with no reservoir has each cell at the potentials that favour it least, of those that the two crystals allow. A relaxation has settled once its forces are under 0.12 eV/Å and the next step promises under 0.03 eV, or once they are under 0.35 eV/Å and two steps have gained under 0.03 eV.", "check_against_measurements": {"summary": "This method failed its comparison with measurements on such contacts. Against published barriers of 12 compound contacts on Si and Ge, half of them sputtered nitrides and most with one reading, it was 0.30 eV off (root mean square). The difference between two contacts was 0.36 eV off, which is worse than the 0.26 eV of predicting none, and had the right sign in only 7 of 18 pairs that differ by 0.2 eV or more. Three of the nitrides, including the worst miss, had an amorphous layer at the interface, which the calculation lacks, but it fails without them too. SiGe and interface energies are unchecked. So these values are this method's, and aren't known to be a real contact's.", "properties": {}}, "known_limit": "In the comparison with measurements, six of the seven contacts on Ge whose electron barriers were calculated under 0.35 eV measure 0.49 to 0.60 eV. So a low calculated electron barrier on Ge, or a high one for holes, is probably not a real contact's.", "notes": ["with one cell, the barrier is that of the arrangement found, and another search could give a different one", "every interface is clean and at 0 K; the search lets the outer 3 to 4 Å of each crystal mix, which for a reactive metal can take up most or all of the contact, as that may be only 11 Å thick", "the search is short and can miss the lowest arrangement, and the barriers have no image lowering or band bending", "the k-mesh is shifted to leave out the zone's centre, so states at a band's very edge aren't sampled; a negative barrier means that the Fermi level lies in the band, and its size is rough", "VASP supplied the band edges' small steps from the k-mesh to the true extrema, and the spin–orbit shift"], "caution": "Some of these results are doubtful; see the notes after them.", "electron_barrier_eV": 0.63, "hole_barrier_eV": 0.02, "hse06_band_gap_eV": 0.65, "interface_energy_J_per_m2": 0.68, "interface_energy_with_no_reservoir_J_per_m2": 1.17, "values_are": "means over the cells", "cells_without_a_result": 0, "barrier_standard_error_eV": 0.14, "barrier_standard_error_is": "from the 0.14 eV by which such a contact's cells usually scatter", "chemical_potentials_against_the_elements_eV": {"Ge": 0.0, "Pd": -0.57, "Sn": -0.57}, "cells": [{"contact_face": "(001)", "contact_strains_percent": [0.4, -5.8], "area_angstrom2": 113.9, "formula": "Ge131Pd62Sn50", "electron_barrier_eV": 0.63, "hole_barrier_eV": 0.02, "interface_energy_J_per_m2": 0.68, "k_mesh": [4, 2, 1], "largest_force_eV_per_angstrom": 0.066, "relaxation_settled": true, "thickest_mixed_layer_angstrom": 0.8, "contact_atoms": 112, "contact_atoms_over_3.6_angstrom_from_the_semiconductors": 80, "structure_from_the_learned_potential": {"lattice_angstrom": [[4.013, 5.676, 0.0], [-12.04, 11.351, 0.0], [-2.546, -2.287, 44.896]], "species": ["Sn", "Sn", "Sn", "Sn", "Sn", "Sn", "Sn", "Sn", "Sn", "Sn", "Pd", "Pd", "Pd", "Pd", "Pd", "Pd", "Pd", "Pd", "Pd", "Pd", "Ge", "Ge", "Ge", "Ge", "Pd", "Ge", "Ge", "Ge", "Ge", "Ge", "Ge", "Ge", "Ge", "Ge", "Ge", "Ge", "Ge", "Ge", "Ge", "Ge", "Ge", "Ge", "Ge", "Ge", "Ge", "Ge", "Ge", "Ge", "Ge", "Ge", "Ge", "Ge", "Ge", "Ge", "Ge", "Ge", "Ge", "Ge", "Ge", "Ge", "Ge", "Ge", "Ge", "Ge", "Ge", "Ge", "Ge", "Ge", "Ge", "Ge", "Ge", "Ge", "Ge", "Ge", "Ge", "Ge", "Ge", "Ge", "Ge", "Ge", "Ge", "Ge", "Ge", "Ge", "Ge", "Ge", "Ge", "Ge", "Ge", "Ge", "Ge", "Ge", "Ge", "Ge", "Ge", "Ge", "Ge", "Ge", "Ge", "Ge", "Ge", "Ge", "Ge", "Ge", "Ge", "Ge", "Ge", "Ge", "Ge", "Ge", "Ge", "Ge", "Ge", "Ge", "Ge", "Ge", "Ge", "Ge", "Ge", "Ge", "Ge", "Ge", "Ge", "Ge", "Ge", "Ge", "Ge", "Ge", "Ge", "Ge", "Ge", "Ge", "Ge", "Ge", "Ge", "Ge", "Ge", "Ge", "Ge", "Ge", "Ge", "Ge", "Ge", "Ge", "Ge", "Ge", "Ge", "Ge", "Pd", "Ge", "Ge", "Ge", "Ge", "Pd", "Pd", "Pd", "Pd", "Pd", "Pd", "Pd", "Pd", "Pd", "Pd", "Sn", "Sn", "Sn", "Sn", "Sn", "Sn", "Sn", "Sn", "Sn", "Sn", "Pd", "Pd", "Pd", "Pd", "Pd", "Pd", "Pd", "Pd", "Pd", "Pd", "Sn", "Sn", "Sn", "Sn", "Sn", "Sn", "Sn", "Sn", "Sn", "Sn", "Pd", "Pd", "Pd", "Pd", "Pd", "Pd", "Pd", "Pd", "Pd", "Pd", "Sn", "Sn", "Sn", "Sn", "Sn", "Sn", "Sn", "Sn", "Sn", "Sn", "Pd", "Pd", "Pd", "Pd", "Pd", "Pd", "Pd", "Pd", "Pd", "Pd", "Sn", "Sn", "Sn", "Sn", "Sn", "Sn", "Sn", "Sn", "Sn", "Sn", "Pd", "Pd", "Pd", "Pd", "Pd", "Pd", "Pd", "Pd", "Pd", "Pd"], "cartesian_positions_angstrom": [[-6.837, 14.918, -16.294], [-0.176, 1.359, -16.331], [-1.528, 5.046, -16.207], [-3.314, 8.443, -16.158], [-4.618, 11.726, -16.105], [-6.368, 9.058, -15.294], [-7.89, 12.138, -15.118], [-4.754, 5.917, -15.147], [2.091, 4.531, -15.176], [1.02, 8.182, -15.16], [-10.338, 13.254, -14.559], [-9.014, 9.666, -14.255], [-0.197, 6.044, -14.058], [-1.419, 9.022, -14.204], [-3.542, 12.782, -13.77], [-7.864, 14.483, -13.763], [2.759, 6.639, -13.776], [-2.716, 4.805, -13.68], [-5.809, 11.112, -13.69], [-4.294, 8.398, -13.568], [-10.812, 11.162, -13.436], [-2.256, 7.143, -12.776], [-5.796, 13.424, -12.708], [-3.597, 10.542, -12.525], [-5.241, 5.805, -12.568], [1.945, 2.848, -12.256], [-0.091, 4.395, -12.208], [-7.616, 10.143, -12.219], [-1.884, 2.636, -12.056], [-6.146, 8.203, -11.946], [3.346, 4.914, -11.986], [-0.223, 9.268, -11.904], [-2.004, 7.043, -10.222], [-5.937, 12.818, -10.206], [-4.013, 5.534, -10.087], [-4.013, 11.258, -10.098], [-9.991, 12.845, -10.131], [-7.977, 11.408, -10.111], [0.014, 5.66, -10.052], [-6.01, 6.967, -9.86], [1.994, 7.146, -9.885], [0.024, 0.118, -9.854], [-2.041, 8.448, -8.112], [-5.972, 14.162, -8.099], [-8.021, 9.977, -8.074], [2.023, 2.846, -8.054], [-4.023, 9.91, -8.043], [0.003, 4.268, -8.031], [-4.07, 4.234, -8.009], [-6.032, 8.534, -7.988], [-7.981, 15.576, -7.994], [-2.034, 2.904, -7.945], [-6.02, 12.77, -6.02], [-2.007, 7.095, -6.02], [-6.02, 7.095, -6.02], [-10.033, 12.77, -6.02], [2.007, 7.095, -6.02], [-8.027, 11.351, -6.02], [-4.013, 5.676, -6.02], [-4.013, 11.351, -6.02], [0.0, 0.0, -6.02], [0.0, 5.676, -6.02], [-8.027, 9.932, -4.013], [-4.013, 4.257, -4.013], [-4.013, 9.932, -4.013], [-8.027, 15.608, -4.013], [0.0, 4.257, -4.013], [-6.02, 14.189, -4.013], [-2.007, 8.514, -4.013], [-6.02, 8.514, -4.013], [-10.033, 14.189, -4.013], [-2.007, 2.838, -4.013], [-6.02, 12.77, -2.007], [-2.007, 7.095, -2.007], [-6.02, 7.095, -2.007], [-10.033, 12.77, -2.007], [2.007, 7.095, -2.007], [-8.027, 11.351, -2.007], [-4.013, 5.676, -2.007], [-4.013, 11.351, -2.007], [-12.04, 11.351, -2.007], [0.0, 5.676, -2.007], [-8.027, 9.932, 0.0], [-4.013, 4.257, 0.0], [-4.013, 9.932, 0.0], [-8.027, 15.608, 0.0], [0.0, 4.257, 0.0], [-6.02, 14.189, 0.0], [-2.007, 8.514, 0.0], [-6.02, 8.514, 0.0], [-10.033, 14.189, 0.0], [-2.007, 2.838, 0.0], [-6.02, 12.77, 2.007], [-2.007, 7.095, 2.007], [-6.02, 7.095, 2.007], [-10.033, 12.77, 2.007], [2.007, 7.095, 2.007], [-8.027, 11.351, 2.007], [-4.013, 5.676, 2.007], [-4.013, 11.351, 2.007], [0.0, 0.0, 2.007], [0.0, 5.676, 2.007], [-8.027, 9.932, 4.013], [-4.013, 4.257, 4.013], [-4.013, 9.932, 4.013], [-8.027, 15.608, 4.013], [0.0, 4.257, 4.013], [-6.02, 14.189, 4.013], [-2.007, 8.514, 4.013], [-6.02, 8.514, 4.013], [-10.033, 14.189, 4.013], [-2.007, 2.838, 4.013], [-6.02, 12.77, 6.02], [-2.007, 7.095, 6.02], [-6.02, 7.095, 6.02], [-10.033, 12.77, 6.02], [2.007, 7.095, 6.02], [-8.027, 11.351, 6.02], [-4.013, 5.676, 6.02], [-4.013, 11.351, 6.02], [0.0, 0.0, 6.02], [0.0, 5.676, 6.02], [-8.015, 9.905, 7.977], [-4.026, 4.188, 7.978], [-6.012, 14.208, 8.034], [-10.014, 14.23, 8.015], [-0.001, 4.279, 8.037], [-1.985, 2.823, 8.025], [-6.019, 8.487, 8.039], [-4.038, 9.939, 8.074], [-2.051, 8.492, 8.076], [-8.0, 15.659, 8.104], [-7.999, 11.459, 9.853], [-4.032, 5.595, 9.947], [-6.038, 6.997, 9.997], [-0.052, 5.721, 10.048], [2.006, 7.091, 10.036], [-5.983, 12.844, 10.07], [-10.04, 12.854, 10.054], [-4.053, 11.296, 10.15], [-2.109, 7.086, 10.132], [3.978, 5.645, 10.253], [2.37, 3.501, 11.748], [-7.673, 10.164, 11.9], [-3.907, 4.3, 12.03], [-6.195, 8.217, 12.132], [-0.054, 4.392, 12.139], [-1.945, 2.754, 12.094], [-8.723, 12.561, 12.457], [-6.36, 13.539, 12.5], [-3.994, 10.659, 12.616], [-2.492, 7.416, 12.623], [-11.529, 11.401, 12.783], [-9.549, 9.987, 13.489], [-1.754, 9.563, 13.562], [-4.082, 12.993, 13.563], [0.977, 2.377, 13.69], [-0.5, 6.292, 13.727], [-6.301, 11.284, 13.724], [-4.437, 8.532, 13.84], [-8.382, 15.07, 13.999], [-3.457, 5.633, 14.074], [-1.58, 1.197, 13.976], [0.359, 8.522, 14.932], [-5.91, 6.33, 14.841], [1.28, 4.708, 15.037], [-9.027, 12.503, 15.065], [-7.456, 9.312, 15.202], [-10.55, 9.99, 16.037], [-1.718, 5.774, 16.123], [-5.205, 12.381, 16.004], [-2.882, 9.156, 16.054], [-0.163, 2.117, 16.167], [-2.417, 3.384, 17.158], [-4.198, 6.968, 16.832], [-5.425, 9.865, 16.817], [-7.54, 13.457, 17.028], [3.131, 5.307, 16.919], [-1.091, 7.852, 17.685], [-3.004, 11.448, 17.48], [-8.615, 8.74, 17.686], [-10.144, 12.128, 17.638], [0.216, 4.431, 17.662], [-4.506, 4.725, 18.342], [-6.052, 7.977, 18.563], [-7.567, 11.12, 18.339], [-9.486, 14.611, 18.514], [1.298, 6.74, 18.444], [-1.496, 3.777, 19.668], [-2.989, 7.225, 19.414], [-4.554, 10.54, 19.45], [-6.491, 13.877, 19.518], [-11.85, 11.516, 19.546], [-0.558, 6.189, 20.305], [-2.087, 9.57, 20.318], [-7.98, 7.335, 20.28], [-9.289, 10.421, 20.273], [0.894, 2.613, 20.429], [-3.462, 5.175, 21.052], [-4.857, 8.409, 21.066], [-6.616, 11.672, 20.971], [-8.328, 15.112, 21.122], [-1.747, 1.472, 21.057], [-0.128, 8.356, 21.796], [-5.969, 6.106, 21.822], [-7.392, 9.323, 21.912], [-9.148, 12.643, 21.767], [1.264, 4.818, 21.876], [-1.634, 5.745, 22.891], [-3.111, 9.156, 22.942], [-4.952, 12.457, 22.854], [-10.411, 10.067, 22.882], [-0.1, 2.185, 23.023], [-2.516, 3.375, 23.764], [-4.12, 6.783, 23.653], [-5.64, 10.048, 23.744], [-7.468, 13.433, 23.66], [3.146, 5.375, 23.679], [-1.161, 7.883, 24.398], [-3.005, 11.371, 24.456], [-8.431, 8.814, 24.458], [-10.172, 12.225, 24.43], [0.209, 4.413, 24.47], [-4.476, 4.667, 25.25], [-5.943, 7.951, 25.32], [-7.687, 11.253, 25.234], [-9.383, 14.644, 25.252], [1.255, 6.768, 25.142], [-1.561, 3.818, 26.399], [-2.933, 7.248, 26.221], [-4.698, 10.647, 26.393], [-6.36, 13.872, 26.163], [-11.833, 11.453, 26.362], [-0.556, 6.23, 27.071], [-2.136, 9.649, 27.166], [-7.864, 7.414, 27.103], [-9.286, 10.356, 27.175], [0.846, 2.624, 27.043], [-3.42, 5.247, 27.902], [-4.813, 8.369, 27.795], [-6.824, 11.913, 27.859], [-8.196, 14.922, 27.858], [-1.83, 1.442, 27.668]]}, "structure_relaxed_in_r2scan": {"lattice_angstrom": [[4.013, 5.676, 0.0], [-12.04, 11.351, 0.0], [-2.576, -2.291, 44.877]], "species": ["Sn", "Sn", "Sn", "Sn", "Sn", "Sn", "Sn", "Sn", "Sn", "Sn", "Pd", "Pd", "Pd", "Pd", "Pd", "Pd", "Pd", "Pd", "Pd", "Pd", "Ge", "Ge", "Ge", "Ge", "Pd", "Ge", "Ge", "Ge", "Ge", "Ge", "Ge", "Ge", "Ge", "Ge", "Ge", "Ge", "Ge", "Ge", "Ge", "Ge", "Ge", "Ge", "Ge", "Ge", "Ge", "Ge", "Ge", "Ge", "Ge", "Ge", "Ge", "Ge", "Ge", "Ge", "Ge", "Ge", "Ge", "Ge", "Ge", "Ge", "Ge", "Ge", "Ge", "Ge", "Ge", "Ge", "Ge", "Ge", "Ge", "Ge", "Ge", "Ge", "Ge", "Ge", "Ge", "Ge", "Ge", "Ge", "Ge", "Ge", "Ge", "Ge", "Ge", "Ge", "Ge", "Ge", "Ge", "Ge", "Ge", "Ge", "Ge", "Ge", "Ge", "Ge", "Ge", "Ge", "Ge", "Ge", "Ge", "Ge", "Ge", "Ge", "Ge", "Ge", "Ge", "Ge", "Ge", "Ge", "Ge", "Ge", "Ge", "Ge", "Ge", "Ge", "Ge", "Ge", "Ge", "Ge", "Ge", "Ge", "Ge", "Ge", "Ge", "Ge", "Ge", "Ge", "Ge", "Ge", "Ge", "Ge", "Ge", "Ge", "Ge", "Ge", "Ge", "Ge", "Ge", "Ge", "Ge", "Ge", "Ge", "Ge", "Ge", "Ge", "Ge", "Ge", "Ge", "Ge", "Pd", "Ge", "Ge", "Ge", "Ge", "Pd", "Pd", "Pd", "Pd", "Pd", "Pd", "Pd", "Pd", "Pd", "Pd", "Sn", "Sn", "Sn", "Sn", "Sn", "Sn", "Sn", "Sn", "Sn", "Sn", "Pd", "Pd", "Pd", "Pd", "Pd", "Pd", "Pd", "Pd", "Pd", "Pd", "Sn", "Sn", "Sn", "Sn", "Sn", "Sn", "Sn", "Sn", "Sn", "Sn", "Pd", "Pd", "Pd", "Pd", "Pd", "Pd", "Pd", "Pd", "Pd", "Pd", "Sn", "Sn", "Sn", "Sn", "Sn", "Sn", "Sn", "Sn", "Sn", "Sn", "Pd", "Pd", "Pd", "Pd", "Pd", "Pd", "Pd", "Pd", "Pd", "Pd", "Sn", "Sn", "Sn", "Sn", "Sn", "Sn", "Sn", "Sn", "Sn", "Sn", "Pd", "Pd", "Pd", "Pd", "Pd", "Pd", "Pd", "Pd", "Pd", "Pd"], "cartesian_positions_angstrom": [[-6.76, 14.974, -16.241], [-0.155, 1.385, -16.315], [-1.51, 5.02, -16.197], [-3.265, 8.417, -16.152], [-4.695, 11.692, -16.111], [-6.378, 9.038, -15.288], [-7.94, 12.177, -15.128], [-4.764, 5.899, -15.148], [2.123, 4.521, -15.19], [1.038, 8.183, -15.167], [-10.363, 13.256, -14.478], [-8.953, 9.644, -14.17], [-0.204, 6.058, -14.048], [-1.394, 9.005, -14.285], [-3.558, 12.742, -13.792], [-7.864, 14.507, -13.747], [2.763, 6.643, -13.797], [-2.718, 4.842, -13.702], [-5.845, 11.108, -13.705], [-4.284, 8.355, -13.575], [-10.813, 11.152, -13.4], [-2.192, 7.204, -12.743], [-5.826, 13.397, -12.686], [-3.663, 10.518, -12.493], [-5.291, 5.753, -12.594], [1.989, 2.855, -12.194], [-0.057, 4.403, -12.194], [-7.558, 10.134, -12.153], [-1.874, 2.646, -12.075], [-6.156, 8.152, -11.947], [3.292, 4.947, -11.992], [-0.223, 9.276, -11.954], [-2.032, 7.002, -10.187], [-5.951, 12.834, -10.185], [-4.054, 5.527, -10.08], [-4.027, 11.271, -10.086], [-10.006, 12.844, -10.098], [-7.99, 11.408, -10.081], [0.027, 5.667, -10.044], [-6.022, 6.979, -9.825], [1.984, 7.17, -9.886], [0.005, 0.124, -9.852], [-2.046, 8.442, -8.105], [-5.987, 14.176, -8.083], [-8.027, 9.976, -8.057], [2.016, 2.849, -8.038], [-4.015, 9.912, -8.034], [0.008, 4.271, -8.025], [-4.076, 4.224, -8.001], [-6.033, 8.546, -7.966], [-7.998, 15.583, -7.992], [-2.03, 2.909, -7.94], [-6.02, 12.77, -6.02], [-2.007, 7.095, -6.02], [-6.02, 7.095, -6.02], [-10.033, 12.77, -6.02], [2.007, 7.095, -6.02], [-8.027, 11.351, -6.02], [-4.013, 5.676, -6.02], [-4.013, 11.351, -6.02], [0.0, 0.0, -6.02], [0.0, 5.676, -6.02], [-8.027, 9.932, -4.013], [-4.013, 4.257, -4.013], [-4.013, 9.932, -4.013], [-8.027, 15.608, -4.013], [0.0, 4.257, -4.013], [-6.02, 14.189, -4.013], [-2.007, 8.514, -4.013], [-6.02, 8.514, -4.013], [-10.033, 14.189, -4.013], [-2.007, 2.838, -4.013], [-6.02, 12.77, -2.007], [-2.007, 7.095, -2.007], [-6.02, 7.095, -2.007], [-10.033, 12.77, -2.007], [2.007, 7.095, -2.007], [-8.027, 11.351, -2.007], [-4.013, 5.676, -2.007], [-4.013, 11.351, -2.007], [-12.04, 11.351, -2.007], [0.0, 5.676, -2.007], [-8.027, 9.932, 0.0], [-4.013, 4.257, 0.0], [-4.013, 9.932, 0.0], [-8.027, 15.608, 0.0], [0.0, 4.257, 0.0], [-6.02, 14.189, 0.0], [-2.007, 8.514, 0.0], [-6.02, 8.514, 0.0], [-10.033, 14.189, 0.0], [-2.007, 2.838, 0.0], [-6.02, 12.77, 2.007], [-2.007, 7.095, 2.007], [-6.02, 7.095, 2.007], [-10.033, 12.77, 2.007], [2.007, 7.095, 2.007], [-8.027, 11.351, 2.007], [-4.013, 5.676, 2.007], [-4.013, 11.351, 2.007], [0.0, 0.0, 2.007], [0.0, 5.676, 2.007], [-8.027, 9.932, 4.013], [-4.013, 4.257, 4.013], [-4.013, 9.932, 4.013], [-8.027, 15.608, 4.013], [0.0, 4.257, 4.013], [-6.02, 14.189, 4.013], [-2.007, 8.514, 4.013], [-6.02, 8.514, 4.013], [-10.033, 14.189, 4.013], [-2.007, 2.838, 4.013], [-6.02, 12.77, 6.02], [-2.007, 7.095, 6.02], [-6.02, 7.095, 6.02], [-10.033, 12.77, 6.02], [2.007, 7.095, 6.02], [-8.027, 11.351, 6.02], [-4.013, 5.676, 6.02], [-4.013, 11.351, 6.02], [0.0, 0.0, 6.02], [0.0, 5.676, 6.02], [-8.007, 9.885, 7.953], [-4.021, 4.188, 7.974], [-6.018, 14.207, 8.028], [-9.994, 14.239, 8.015], [0.003, 4.273, 8.04], [-1.987, 2.819, 8.025], [-6.005, 8.486, 8.025], [-4.016, 9.925, 8.05], [-2.034, 8.48, 8.07], [-7.989, 15.671, 8.102], [-7.977, 11.437, 9.82], [-4.018, 5.585, 9.946], [-6.022, 6.998, 9.974], [-0.03, 5.693, 10.061], [2.018, 7.077, 10.03], [-5.964, 12.828, 10.059], [-9.974, 12.859, 10.048], [-4.038, 11.28, 10.113], [-2.094, 7.068, 10.119], [4.046, 5.701, 10.211], [2.408, 3.502, 11.807], [-7.685, 10.182, 11.906], [-3.926, 4.3, 12.043], [-6.23, 8.229, 12.087], [-0.075, 4.331, 12.156], [-1.988, 2.726, 12.082], [-8.643, 12.59, 12.477], [-6.29, 13.551, 12.475], [-3.944, 10.692, 12.561], [-2.43, 7.478, 12.589], [-11.639, 11.34, 12.77], [-9.566, 10.027, 13.504], [-1.777, 9.645, 13.572], [-4.048, 12.996, 13.584], [0.991, 2.324, 13.657], [-0.496, 6.243, 13.719], [-6.256, 11.28, 13.726], [-4.445, 8.568, 13.757], [-8.378, 15.076, 14.136], [-3.438, 5.699, 14.033], [-1.602, 1.186, 13.992], [0.264, 8.477, 14.95], [-5.874, 6.35, 14.897], [1.256, 4.676, 15.038], [-9.039, 12.522, 15.064], [-7.45, 9.34, 15.207], [-10.566, 10.01, 16.072], [-1.711, 5.754, 16.11], [-5.149, 12.406, 16.011], [-2.938, 9.168, 16.014], [-0.176, 2.121, 16.134], [-2.444, 3.378, 17.121], [-4.152, 6.962, 16.864], [-5.46, 9.918, 16.844], [-7.5, 13.426, 16.991], [3.075, 5.365, 16.913], [-1.168, 7.865, 17.672], [-2.979, 11.385, 17.526], [-8.609, 8.8, 17.7], [-10.154, 12.142, 17.637], [0.228, 4.368, 17.654], [-4.497, 4.702, 18.358], [-6.069, 7.968, 18.514], [-7.604, 11.165, 18.389], [-9.435, 14.619, 18.497], [1.224, 6.744, 18.415], [-1.488, 3.787, 19.632], [-3.005, 7.228, 19.464], [-4.593, 10.555, 19.466], [-6.434, 13.888, 19.517], [-11.909, 11.55, 19.525], [-0.569, 6.188, 20.312], [-2.141, 9.591, 20.324], [-7.908, 7.301, 20.288], [-9.37, 10.51, 20.282], [0.904, 2.62, 20.391], [-3.434, 5.124, 21.047], [-4.964, 8.449, 21.072], [-6.615, 11.725, 21.011], [-8.285, 15.101, 21.095], [-1.799, 1.532, 21.027], [-0.191, 8.354, 21.817], [-5.911, 6.083, 21.836], [-7.467, 9.368, 21.89], [-9.157, 12.686, 21.793], [1.3, 4.824, 21.834], [-1.627, 5.71, 22.905], [-3.182, 9.125, 22.921], [-4.873, 12.448, 22.869], [-10.467, 10.084, 22.899], [-0.099, 2.188, 22.954], [-2.52, 3.325, 23.763], [-4.089, 6.727, 23.667], [-5.704, 10.075, 23.721], [-7.378, 13.375, 23.644], [3.116, 5.428, 23.662], [-1.225, 7.894, 24.397], [-2.954, 11.281, 24.46], [-8.49, 8.861, 24.462], [-10.168, 12.256, 24.397], [0.246, 4.353, 24.439], [-4.449, 4.62, 25.272], [-5.977, 7.934, 25.256], [-7.714, 11.265, 25.233], [-9.332, 14.647, 25.208], [1.191, 6.741, 25.129], [-1.508, 3.793, 26.384], [-2.97, 7.243, 26.251], [-4.71, 10.624, 26.361], [-6.32, 13.873, 26.223], [-11.851, 11.51, 26.308], [-0.575, 6.232, 27.064], [-2.176, 9.66, 27.158], [-7.807, 7.344, 27.082], [-9.363, 10.458, 27.15], [0.903, 2.636, 27.035], [-3.39, 5.168, 27.884], [-4.891, 8.398, 27.81], [-6.827, 11.843, 27.836], [-8.242, 14.991, 27.796], [-1.835, 1.442, 27.642]]}}], "notes_on_the_results": {"notes": ["at hole barriers under 0.02 eV the Fermi level is inside r²SCAN's own valence band, whose holes may hold the barrier up", "the search could add or remove atoms at the chemical potentials given, as if from a reservoir, and the interface energy includes what that gained; had the two crystals been their only source, with pure elements left over, the same cells would give 1.17 J/m², or less if those elements reacted in turn"]}, "run_times": ["structure search with the learned potential PET-MAD (243 atoms): 1,357 s on 16 vCPUs (AMD EPYC).", "r²SCAN relaxation in our DFT code (243 atoms): 2,709 s on 60 vCPUs (Intel Xeon).", "r²SCAN single point in our DFT code (243 atoms): 760 s on 60 vCPUs (AMD EPYC)."]}